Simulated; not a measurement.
{"molecule": "NbCl5(OH2)", "what": "The cross section and rate for the ionisation of aquapentachloroniobium by electrons, with its polarisability, in the gas", "formula": "H2Cl5NbO", "ligands": {"OH2": "aqua"}, "about": "Each species is calculated as one molecule in vacuum, in its lowest form found. Molecules are chosen to fill series, and some have never been made.", "series": ["The ions of MCl5(OH2), in the gas", "The ions of NbCl5L (L neutral), in the gas"], "method": {"structure": "The lowest form found of the neutral, a singlet, from starts that the learned potential OrbMol-v2 proposed. It was relaxed in ωB97X-D3(BJ), in PySCF.", "cross_section": "The binary-encounter-Bethe (BEB) model of Kim and Rudd (Phys. Rev. A 50, 3954), a formula with no fitted constant, on the binding and kinetic energies of Hartree–Fock orbitals from PySCF 2.15.1. Those are in def2-TZVP. The level with the largest share (79%) of the orbital that ωB97X-D3(BJ)'s ion lacks is moved to ωB97M-V's vertical ionisation energy, as is any that lies above that, and the others keep Hartree–Fock's energies, which are often too deep. The rates depend strongly on those levels, so they're rougher than the peak. It's the total over all the ions that a collision gives, but leaves out excitation followed by autoionisation. Orbitals of like energies are listed together. Atoms beyond Ne have that basis uncontracted, and SBKJC core potentials, after Huo and Kim (Chem. Phys. Lett. 319, 576). Ionisation from those cores is left out.", "on_G₀W₀'s_levels": "The same sum, on ωB97X-D3(BJ)'s orbitals in that basis, with their binding energies from PySCF's G₀W₀ (density-fitted, by analytic continuation), and with no level moved. Each estimates a band of the photoelectron spectrum, without spin–orbit coupling, though beyond about 20 eV a real band often breaks up into satellites. Levels that DFT puts deeper than 40 eV only keep DFT's energies, and are marked so. A level's make-up is Löwdin's, in the free atoms' orbitals.", "dipole_and_polarisability": "ωB97M-V without its VV10 term, in PySCF, with all electrons in x2c-TZVPPall and diffuse functions. The polarisability is the electronic part alone, from the dipole in small static fields."}, "checks_against_measurements": ["On 1 measured peak cross section of a transition metal's compound, BEB on Hartree–Fock's levels is off by 0.30 Å² (2.0%), but that is too few to judge. BEB on G₀W₀'s levels is off by 9.7%.", "The rates, and the cross sections away from the peak, aren't checked.", "On 23 measured first photoelectron bands of transition metals' compounds (mostly closed shells), G₀W₀ is off by a mean of 0.25 eV (2.6%) and at most 0.7 eV, which passes the limit of 5% that was set beforehand. Their deeper levels aren't checked.", "On 16 measured polarisabilities (of hydrides, halides, three metallocenes and OsO4), ωB97M-V is off by a mean of 0.31 Å³ (3.6%), which passes the limit of 6% that was set beforehand, as do its trends. It had no case like this one, so this counts as unchecked."], "vertical_ionisation_energy_eV": {"ωB97M-V": 10.76, "PBE0-D3(BJ)": 10.28, "r²SCAN-D4": 10.0, "B2GP-PLYP-D3(BJ)": 10.62, "CCSD(T)": 10.63}, "Hartree–Fock_orbitals_[binding_eV,kinetic_eV,electrons]": [[11.7, 26.1, 2, "moved to the ionisation energy"], [12.5, 25.0, 8], [12.7, 24.8, 2], [13.2, 25.5, 2], [14.0, 25.4, 4], [14.7, 23.8, 4], [15.0, 21.0, 2], [15.2, 27.8, 2], [15.8, 27.5, 4], [17.4, 55.8, 2], [19.4, 54.0, 2], [22.4, 49.1, 2], [29.4, 16.1, 6], [30.2, 15.5, 4], [39.6, 71.9, 2], [51.2, 45.9, 6], [80.9, 31.4, 2], [562.3, 794.4, 2]], "BEB_cross_section_Å²": {"12 eV": 0.155, "15 eV": 1.93, "20 eV": 6.93, "30 eV": 13.7, "50 eV": 19.4, "70 eV": 20.6, "100 eV": 20.1, "200 eV": 15.9, "500 eV": 9.3, "1000 eV": 5.62}, "its_peak": {"eV": 74, "Å²": 20.6}, "BEB_rate_coefficient_for_Maxwellian_electrons_m³_per_s": {"kT = 2 eV": {"value": 2.7e-16, "with_the_methods'_highest_and_lowest_ionisation_energies": [2.7e-16, 3.2e-16]}, "kT = 3 eV": {"value": 2.9e-15, "with_the_methods'_highest_and_lowest_ionisation_energies": [2.9e-15, 3.2e-15]}, "kT = 5 eV": {"value": 2.3e-14, "with_the_methods'_highest_and_lowest_ionisation_energies": [2.3e-14, 2.4e-14]}, "kT = 10 eV": {"value": 1.3e-13, "with_the_methods'_highest_and_lowest_ionisation_energies": [1.3e-13, 1.4e-13]}}, "on_G₀W₀'s_levels": {"G₀W₀_levels_[binding_eV,kinetic_eV,electrons,make-up]": [[10.7, 26.5, 2, "100% Cl 3p"], [11.4, 25.5, 8, "99% Cl 3p"], [11.7, 25.2, 2, "99% Cl 3p"], [12.1, 27.9, 2, "89% Cl 3p"], [12.6, 27.8, 2, "90% Cl 3p"], [12.8, 25.0, 2, "96% Cl 3p"], [13.4, 24.6, 2, "72% Cl 3p, 26% Nb 4d"], [13.4, 29.8, 2, "70% Cl 3p"], [13.6, 21.9, 2, "72% Cl 3p, 27% Nb 4d"], [13.8, 28.5, 2, "82% Cl 3p"], [14.1, 28.0, 4, "70% Cl 3p, 20% Nb 4d"], [15.2, 49.0, 2, "65% O 2p, 20% Cl 3p"], [17.3, 53.7, 2, "74% O 2p"], [20.9, 49.8, 2, "69% O 2p, 26% H 1s"], [24.6, 16.2, 6, "93% Cl 3s"], [25.3, 15.6, 4, "84% Cl 3s"], [34.4, 72.3, 2, "70% O 2s, 24% H 1s"], [45.3, 45.5, 6, "97% Nb 4p", "DFT's"], [70.8, 31.4, 2, "98% Nb 4s", "DFT's"], [525.5, 793.8, 2, "100% O 1s", "DFT's"]], "BEB_cross_section_Å²": {"12 eV": 0.431, "15 eV": 3.59, "20 eV": 9.56, "30 eV": 17.3, "50 eV": 23.3, "70 eV": 24.3, "100 eV": 23.4, "200 eV": 18.2, "500 eV": 10.5, "1000 eV": 6.34}, "its_peak": {"eV": 70, "Å²": 24.3}, "BEB_rate_coefficient_for_Maxwellian_electrons_m³_per_s": {"kT = 2 eV": 4.7e-16, "kT = 3 eV": 4.6e-15, "kT = 5 eV": 3.2e-14, "kT = 10 eV": 1.7e-13}, "agreement": "Its first level, at 10.75 eV, is within 1% of ωB97M-V's vertical ionisation energy. Its peak is 18% above that on Hartree–Fock's levels, and its rate at kT = 3 eV is 56% above theirs."}, "in_ωB97M-V": {"dipole_moment_D": 2.82, "mean_polarisability_Å³": 19.3}, "atoms_in_ωB97X-D3(BJ)_Å": "Nb 0.000 0.000 0.000; Cl -0.342 2.037 0.995; Cl 1.170 0.728 -1.758; Cl 0.059 -2.255 -0.583; Cl 1.696 -0.424 1.519; Cl -2.162 0.080 -0.825; O -1.204 -0.833 1.810; H -0.676 -1.443 2.340; H -2.006 -1.291 1.529", "run_times": ["ωB97X-D3(BJ) relaxations of a neutral species, with its vibrations, and its single points in four functionals and with spin–orbit coupling, and its ions at that structure, its Hartree–Fock orbitals and its dipole in small fields, in PySCF (9 atoms): 1,138 s on 8 vCPUs (AMD EPYC).", "ωB97X-D3(BJ) single points of a neutral and its cation, with the neutral's Hartree–Fock orbitals and G0W0 levels, in PySCF (9 atoms): 292 s on 8 vCPUs (AMD EPYC)."]}